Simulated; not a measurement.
{"formula": "Cd4TeSe3", "space_group": "Pmm2", "property": "Seebeck coefficient against doping and temperature", "of": {"carriers": "electrons"}, "method": {"name": "Boltzmann equation at a constant relaxation time, on HSE06's bands with spin–orbit coupling, as our own script fitted them to its levels and r²SCAN's", "program": "The DFT code and BoltzTraP2 26.3.1", "known_error": "In our tests on 16 doped crystals with gaps under 1 eV in r²SCAN, it missed 66 measured coefficients by 20 μV/K in the median, and nine in ten by under 70. Our checks add no k-points between the lines that a note describes, so a value can occasionally be off by several times what they show, above all where many bands cross near an edge, as in a supercell."}, "notes": ["Each mass is that of one parabolic band with as many electrons and the same conductivity or Seebeck coefficient.", "The values without an axis are for grains of all orientations side by side.", "While one sign of carrier conducts, the coefficient depends on how the relaxation time changes with energy, and not on its length. The second set of values has scattering in proportion to the density of states, which in doped crystals missed measurements by more, nearly always falling short, and sometimes had the wrong sign.", "The highest power factor is sought among the dopings of 10¹⁷ to 10²¹ per cm³ that give the coefficient the carriers' own sign, and leave the Fermi level within 0.5 eV of the gap.", "Doping only moves the Fermi level in the static crystal's bands, which is crude at 10²¹ per cm³. Phonon drag and polarons are left out, and whether the crystal can be so doped or so heated isn't calculated.", "The remaining notes are on the crystal's structure and ground state.", "Without spin–orbit coupling, a narrow gap in r²SCAN+rVV10 of a compound of Sb, Te, Hg or Tl can be too wide as well as too narrow.", "With spin–orbit coupling a gap in r²SCAN+rVV10 is usually too narrow, so it needn't be nearer the real one than the gap without."], "caution": "Some of these results are doubtful; see the notes after them.", "structure": {"cell": {"a": 4.391, "b": 8.786, "c": 6.187}, "sites": [["Cd", "1a", 0, 0, 0], ["Cd", "1b", 0, 0.5, 0.038], ["Cd", "2h", 0.5, 0.2616, 0.5377], ["Te", "1c", 0.5, 0, 0.2792], ["Se", "1d", 0.5, 0.5, 0.278], ["Se", "2g", 0, 0.2585, 0.7789]], "relaxed_in": "r²SCAN+rVV10", "starting_structure": "a calculated one from the Materials Project"}, "values": {"net_doping_per_cm3": [1e+18, 1e+19, 1e+20, 1e+21], "seebeck_coefficient_microvolt_per_K": {"300 K": [-213, -71, null, null], "600 K": [-302, -131, null, null], "900 K": [-359, -177, null, null]}, "seebeck_coefficient_with_scattering_by_density_of_states_microvolt_per_K": {"300 K": [-166, -39, null, null], "600 K": [-247, -81, null, null], "900 K": [-298, -118, null, null]}, "seebeck_coefficient_by_axis_microvolt_per_K": {"a": {"300 K": [-212, -71, null, null], "600 K": [-302, -130, null, null], "900 K": [-359, -177, null, null]}, "b": {"300 K": [-213, -71, null, null], "600 K": [-302, -131, null, null], "900 K": [-359, -177, null, null]}, "c": {"300 K": [-213, -71, null, null], "600 K": [-303, -131, null, null], "900 K": [-360, -177, null, null]}}, "conductivity_over_relaxation_time_1e18_per_ohm_m_s": {"300 K": [0.24, 2.2, null, null], "600 K": [0.22, 2.1, null, null], "900 K": [0.21, 1.9, null, null]}, "conductivity_over_relaxation_time_by_axis_1e18_per_ohm_m_s": {"a": {"300 K": [0.24, 2.2, null, null], "600 K": [0.22, 2.0, null, null], "900 K": [0.21, 1.9, null, null]}, "b": {"300 K": [0.24, 2.2, null, null], "600 K": [0.22, 2.1, null, null], "900 K": [0.21, 1.9, null, null]}, "c": {"300 K": [0.24, 2.2, null, null], "600 K": [0.23, 2.1, null, null], "900 K": [0.21, 1.9, null, null]}}, "undoped_seebeck_coefficient_microvolt_per_K": {"600 K": -660, "900 K": -458}, "undoped_seebeck_coefficient_with_scattering_by_density_of_states_microvolt_per_K": {"600 K": -972, "900 K": -649}, "undoped_seebeck_coefficient_by_axis_microvolt_per_K": {"a": {"600 K": -322, "900 K": -238}, "b": {"600 K": -973, "900 K": -655}, "c": {"600 K": -809, "900 K": -548}}, "undoped_conductivity_over_relaxation_time_1e18_per_ohm_m_s": {"600 K": 4.3e-05, "900 K": 0.0035}, "undoped_conductivity_over_relaxation_time_by_axis_1e18_per_ohm_m_s": {"a": {"600 K": 5.2e-05, "900 K": 0.0041}, "b": {"600 K": 3.7e-05, "900 K": 0.003}, "c": {"600 K": 4e-05, "900 K": 0.0033}}, "undoped_carriers_of_each_sign_per_cm3": {"600 K": 160000000000000.0, "900 K": 1.4e+16}, "fermi_level_above_the_conduction_band_bottom_eV": {"300 K": [0.01, 0.14, null, null], "600 K": [-0.04, 0.12, null, null], "900 K": [-0.12, 0.09, null, null]}, "conductivity_mass_in_electron_masses": {"300 K": [0.12, 0.13, null, null], "600 K": [0.13, 0.14, null, null], "900 K": [0.14, 0.15, null, null]}, "seebeck_mass_in_electron_masses": {"300 K": [0.11, 0.11, null, null], "600 K": [0.11, 0.12, null, null], "900 K": [0.12, 0.12, null, null]}, "highest_power_factor_over_relaxation_time_1e10_W_per_m_K2_s": {"300 K": 1.3, "600 K": 3.5, "900 K": 6.3}, "doping_at_that_power_factor_per_cm3": {"300 K": 3e+18, "600 K": 1e+19, "900 K": 2e+19}, "seebeck_coefficient_at_that_power_factor_microvolt_per_K": {"300 K": -134, "600 K": -133, "900 K": -132}, "gap_of_these_bands_eV": 1.16}, "ground_state": {"method": "r²SCAN+rVV10", "program": "dft", "energy_above_hull_meV_per_atom": 8, "magnetic_order": "none"}, "notes_on_the_results": {"notes": ["The bands are r²SCAN's, corrected by a fit to HSE06's own levels at 39 k-points. Near the edges the fit misses a point that is left out of it by about 1 meV, on average.", "The bands have a gap of 1.16 eV, against a gap of 0.76 eV in r²SCAN with spin–orbit coupling.", "Within 0.3 eV of their bottom, the conduction bands have minima at Γ (one valley).", "The sums count the calculated bands' states within 1.2 eV of the band edges, with BoltzTraP2's limit on the Fermi function's argument (fd._FD_XMAX) set to 60. For the second set, our script finds the mean squared velocity at each energy in bins of 0.005 meV, on up to eight randomly shifted k-meshes.", "BoltzTraP2 interpolated the bands from 481 k-points that symmetry leaves distinct, and misses further points near the edges by about 1 meV. The crystal's lattice planes lie up to 8.8 Å apart, so each k-point near a band edge was put on a line of 12 across the zone, at right angles to those planes. As a check, the sums were repeated with lines of half as many, and with a Fourier series that is smoother from one line to the next, each time with other random shifts. That changes the given tables of Seebeck coefficients and conductivities by 5% or less, with a coefficient's size taken as at least 86 μV/K and at most 500.", "The undoped values hang on the gap, and the coefficient above all on the assumption that electrons and holes have the same relaxation time. At 600 and 900 K they hold only for a perfect crystal, since a real one's defects can outnumber so few carriers. At 300 K so few carriers cross the gap that they aren't given.", "A null Seebeck coefficient at one doping is where the Fermi level would lie over 0.5 eV beyond the gap, which wasn't calculated."]}, "run_times": {"this_property": ["r²SCAN single point, 2 runs (8 atoms): 9 s (54 k-points) and 18 s (144 k-points) on 4 vCPUs (Intel Xeon 6975P-C).", "r²SCAN single point with band energies, 2 runs (8 atoms, 96 k-points): 12 s (bands at 4 k-points) and 19 s (bands at 126 k-points) on 4 vCPUs.", "r²SCAN+SOC single point with band energies, 8 runs (8 atoms, 80 k-points): from 22 s (bands at 9 k-points) to 1.7 min (bands at 96 k-points) on 16 vCPUs, summing to 7.8 min.", "Gaussian-process model of a hybrid's correction to the bands, 3 runs: 1 to 3 s each on 4 vCPUs (Intel Xeon), summing to 7 s.", "HSE06+SOC single point with band energies, 2 runs (8 atoms, 16 k-points, light settings): 3.4 min (bands at 12 k-points) and 5.0 min (bands at 18 k-points) on 16 vCPUs (AMD EPYC).", "BoltzTraP2, band interpolation and Boltzmann transport, 3 runs (8 atoms, 10 bands): from 21 s to 31 s (both of those: 481 irreducible k-points) on 4 vCPUs (AMD EPYC), summing to 80 s.", "BoltzTraP2, band interpolation and search for valleys (8 atoms, 10 bands, 200 irreducible k-points): 12 s on 4 vCPUs (AMD EPYC).", "Together these used 4.5 vCPU-hours."]}}